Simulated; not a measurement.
{"formula": "PdPt", "space_group": "I4_1/amd", "property": "magnetocrystalline anisotropy and orbital moments", "method": {"name": "r²SCAN with spin–orbit coupling, in the projected form, by second variation, summed by tetrahedra", "program": "dft", "known_error": "On 20 ferromagnetic metals in our tests, given their measured structures and orders, it had the measured easy direction for 16 and the anisotropy constant within a factor of two for 10, but another order can reverse its sign. r²SCAN has no unique form for spins that can tilt. On 60 random magnets with small cells, in the DFT code but with smearing, older PAW data and coarser k-meshes, the spin–orbit part in its multicollinear form, which we trust less, differed from the projected form's by a median of 21%, and had the other sign for 6. In the projected form, second variation came within 10% of self-consistent runs for 56 of the 58 of those that had both."}, "notes": ["With so heavy an element, second variation can be a third off a self-consistent result.", "The anisotropy is for 0 K, and includes the dipolar energy. We haven't tested the orbital moments against measurements.", "The remaining notes are on the crystal's structure and ground state.", "The magnetic orders were compared without spin–orbit coupling, which is strong on Pt, and can change which is lowest."], "caution": "The crystal's structure or ground state is in some doubt; see the notes after the results.", "values": {"anisotropy_constant_MJ_per_m3": -4.43, "anisotropy_energy_meV_per_magnetic_atom": -0.42, "easy_plane_at_right_angles_to": "c", "direction_is_clear_of_the_k_point_error": true, "field_that_turns_it_out_of_the_plane_T": 33, "spin_magnetisation_T": 0.34, "orbital_moments_μB": {"spins along c": {"Pd": -0.004, "Pt": 0.152}, "spins along a": {"Pd": -0.013, "Pt": 0.17}}}, "structure": {"origin_choice": 2, "cell": {"a": 3.933, "c": 7.817}, "sites": [["Pd", "4a", 0, 0.75, 0.125], ["Pt", "4b", 0, 0.25, 0.375]], "relaxed_in": "r²SCAN", "starting_structure": "a calculated one from the Alexandria database"}, "ground_state": {"method": "r²SCAN", "program": "dft", "energy_above_hull_meV_per_atom": 9, "magnetic_order": "ferromagnetic"}, "notes_on_the_results": {"notes": ["Spin–orbit coupling is added to the collinear state by second variation. In r²SCAN the spin moments within atomic spheres are Pd 0.38, Pt 0.54 μB. The magnetic atoms are taken to be those of Pd and Pt.", "The spins lie in the plane at right angles to c. Along c they cost 0.42 meV per magnetic atom more, so K = −4.43 MJ/m³, to within about 0.37 from the k-points and how they are summed.", "In meV per magnetic atom, the energy along a less that along c is made of −0.348 from spin–orbit coupling in second variation with smearing, −0.069 from removing the smearing and +0.000 from the dipolar fields between the atoms (without a sample's shape). Half the change in each element's spin–orbit energy is Pd +0.161, Pt −0.297. That splits what two elements cause together equally between them, and would add up to the first part if second order were exact. Here the shares add up to −0.136, which is far from it, so they are at best a rough guide to which element causes the anisotropy.", "Orbital moments are means over a site's atoms, projected on orthogonalised (Löwdin) atomic orbitals, in second variation, and positive where parallel to the atom's spin.", "As a magnet it has no easy axis, and so no magnetic hardness.", "The dipolar part is summed over the spin density of the run without spin–orbit coupling. It leaves out each atom's field on itself, taking an atom to be all the points that lie nearest to it.", "In its projected form, r²SCAN sees the spin density only along the direction that is being tested, so a tilt of the spins away from that direction has no exchange field.", "By the DFT code's own check, second variation's spin–orbit part may be off even in sign, through terms of higher order in the coupling or too coarse a k-mesh.", "The finest k-mesh has 16,200 points. The directions' energies are summed on it by tetrahedra, which have no smearing but converge more slowly with the k-mesh. The density, the spin and orbital moments and the elements' shares have a Gaussian smearing of 0.1 eV. The PAW data and the cutoff, of 627 eV, are the defaults of the DFT code.", "The remaining notes are on the crystal's structure and ground state.", "The crystal lies 9 meV per atom above another structure of this formula, one from the Materials Project in space group R-3m.", "DFT often gives a metal weak moments that the real one lacks, so this one's may not be real.", "Spin–orbit coupling takes the ground state's density of states at the Fermi level from 1.14 to 1.48 per eV per atom. So large a change may come from a sharp peak, and is then unreliable.", "Spin–orbit coupling takes the ground state's largest spin moment from 0.53 to 0.30 μB."]}, "run_times": {"this_property": ["r²SCAN single point (4 atoms, 600 k-points, spin-polarised): 14 s on 4 vCPUs (Intel Xeon).", "NumPy and SciPy, dipolar sum over the spin density: 2 s on 4 vCPUs (Intel Xeon).", "r²SCAN single point with force-theorem magnetic anisotropy, continued from the converged state, 2 runs (4 atoms, 600 k-points, spin-polarised): 1.7 min (4,800-point k-mesh for the non-self-consistent bands) and 2.9 min (16,200-point k-mesh for the non-self-consistent bands) on 4 vCPUs (Intel Xeon).", "Together these used 19 vCPU-minutes."]}}